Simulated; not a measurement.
{"kind": "a ferroelectric domain wall in a random alloy", "material": "Zn₀.₅₈₃Mg₀.₄₁₇O", "phase": "wurtzite (P6₃mc), whose non-polar parent has flat hexagonal layers. That phase is assumed, and needn't be the stable one, nor switch in practice", "condition": "on its own relaxed lattice", "wall": "180° wall on (10-10), the zigzag inversion boundary IDB*", "method": "Plane-wave PAW DFT at 0 K, with no applied field and no zero-point energy, in the DFT code, whose builds are named with the runs below. The main method is r²SCAN+rVV10, on whose forces the structures were relaxed. The periodic cell has 216 sites and two walls, and is 25 Å long. It holds one random arrangement (number 2), with the guests spread evenly over the planes, and its lattice is the single domain's, relaxed in the host's shape. The wall's energy is the mean of four walls, from two cells in which the domains have changed places, so that the alloy's local preference for either domain cancels. One wall was then put at four places, 2.8 Å apart, which climbing elastic bands join, with the wall held flat, so that all the rows of atoms in one plane reverse together. A wall that moves row by row meets lower barriers. The learned potential PET-MAD proposed starts and steps. It relaxed 6 shaken copies of each single domain, 11 of each place of the wall and several starting paths for each band, and DFT tried the lowest. A copy of a single domain in which a row had reversed wasn't counted, though in a rich alloy one can be lower. The values in r²SCAN, PBEsol, LDA and HSE06 are single points on the main method's structures, stretched as each one's lattice of the pure host is, which tend to agree better than separate relaxations would. In a rich alloy the pure host's stretch leaves the other methods under stress. The DFT code's energies are on a shifted 2×2×1 k-mesh, at a cutoff of 540 eV (510 in HSE06). Its search for lower electronic states was on for each of those points, which were closed shells, without spin.", "numerical_checks": "One arrangement in a small cell is only a sample. Along one series of AlScN the wall's energy strayed from a smooth trend by up to about 20%. Barriers hold only for the cell that is named, since in AlN eight lone defects' effects on one changed by 100% of their mean size, on average, in a cell of twice the area.", "series": ["The 180° wall on (10-10), the zigzag inversion boundary IDB*, in ZnO alloyed with Mg, in arrangement 2, changing the share of its Zn that is replaced", "The 180° wall on (10-10), the zigzag inversion boundary IDB*, in ZnO with about 42% of its Zn replaced, in arrangement 2, changing the guests"], "lab_check": "No measured barrier or binding energy was found, nor any directly measured wall energy, so those are unchecked. The main method met five of six marks on walls' structure and gap, which were set beforehand. At GaN's (10-10) wall one domain's Ga layers lie 7.5 pm along c from the other's N layers, against a measured 8 ± 1 (7% less), and the wall expands by 4.7 pm, against 0 ± 4, which is the miss (1.7% of the planes' spacing; Labat et al., doi:10.1021/acsnano.5b03857). That plane is lower than (11-20), as is seen. The gap there is unchanged within 0.4%, where luminescence suggests a fall of 0.55% (arXiv:1607.04036). That met its mark only barely, so small changes of a gap shouldn't be trusted. In GaN with 31% Sc, the steps between facing columns are 2% larger for the metals, and 15% smaller for N, than those imaged in a film that its authors modelled at that share (arXiv:2312.08645).", "wall_energy_mJ_per_m2": {"r²SCAN+rVV10": 165, "r²SCAN": 152, "PBEsol": 148, "LDA": 167, "HSE06": 134}, "mean_barrier_of_the_three_steps_in_both_directions_mJ_per_m2": {"r²SCAN+rVV10": 227, "r²SCAN": 223, "PBEsol": 215, "LDA": 239, "HSE06": 222}, "agreement": "The methods agree on the sign of the wall's energy, and span 20% of the largest value. The methods agree on the sign of the mean barrier to one step of the wall, and span 10% of the largest value.", "frame": "The wall lies in the xy plane, with the domain A above it and B below, and a step moves it upwards, so that B grows. From the non-polar parent, A's cations are shifted against its anions towards +x, and B's towards −x, and at a 90° wall both towards +z as well. A row is a line of atoms along x.", "steps": [{"band": 1, "cations_in_the_rows_that_reverse": {"Mg": 5, "Zn": 7}, "barrier_upwards_and_downwards_eV": {"r²SCAN+rVV10": [1.486, 1.511], "r²SCAN": [1.473, 1.497], "PBEsol": [1.43, 1.458], "LDA": [1.55, 1.579], "HSE06": [1.457, 1.479]}}, {"band": 2, "cations_in_the_rows_that_reverse": {"Zn": 7, "Mg": 5}, "barrier_upwards_and_downwards_eV": {"r²SCAN+rVV10": [1.443, 1.377], "r²SCAN": [1.433, 1.367], "PBEsol": [1.387, 1.327], "LDA": [1.498, 1.444], "HSE06": [1.43, 1.372]}}, {"band": 3, "cations_in_the_rows_that_reverse": {"Mg": 5, "Zn": 7}, "barrier_upwards_and_downwards_eV": {"r²SCAN+rVV10": [1.305, 1.373], "r²SCAN": [1.295, 1.363], "PBEsol": [1.226, 1.284], "LDA": [1.339, 1.385], "HSE06": [1.313, 1.372]}}], "in_r²SCAN+rVV10": {"lattice_Å": {"a": 3.242, "c": 5.147}, "shift_between_the_domains_as_a_share_of_the_pure_host's": 0.955, "wall's_area_in_the_cell_Å2": 100.1, "pure_host's_wall_energy_mJ_per_m2": 185, "bonds_and_charges": {"about": "An ion's neighbours are the counter-ions within 1.27 times the mean of its three shortest bonds.", "in_a_single_domain": {"Mg": {"ions_by_number_of_neighbours": {"4": 45}, "shortest_mean_longest_bond_Å": [1.948, 1.961, 1.975], "least_and_most_Bader_charge": [1.73, 1.74]}, "O": {"least_and_most_Bader_charge": [-1.72, -1.29]}, "Zn": {"ions_by_number_of_neighbours": {"4": 63}, "shortest_mean_longest_bond_Å": [1.958, 1.973, 1.989], "least_and_most_Bader_charge": [1.26, 1.28]}}, "within_2.9_Å_of_the_walls": {"Mg": {"ions_by_number_of_neighbours": {"4": 20}, "shortest_mean_longest_bond_Å": [1.938, 1.96, 2.012], "least_and_most_Bader_charge": [1.73, 1.74]}, "O": {"least_and_most_Bader_charge": [-1.62, -1.31]}, "Zn": {"ions_by_number_of_neighbours": {"4": 28}, "shortest_mean_longest_bond_Å": [1.941, 1.972, 2.053], "least_and_most_Bader_charge": [1.26, 1.28]}}}}, "gap_on_the_k-mesh,_which_misses_Γ,_in_a_single_domain_and_with_the_walls_eV": {"r²SCAN+rVV10": [2.88, 2.88], "HSE06": [4.09, 4.08]}, "structure_in_r²SCAN+rVV10": {"about": "The atoms within 2.9 Å of the plane where the domains were joined, in Å.", "cell": [[10.294, 0.0, 0.0], [0.0, 9.727, 0.0], [0.004, 1.595, 25.386]], "atoms": ["Mg -0.263 6.470 -1.905", "O 2.916 6.492 -1.896", "Zn -0.268 -0.016 -1.897", "O 2.901 -0.003 -1.903", "Zn -0.259 3.259 -1.891", "O 2.915 3.233 -1.905", "Mg 4.882 6.458 -1.896", "O 8.066 6.491 -1.895", "Zn 4.884 0.000 -1.878", "O 8.050 -0.004 -1.892", "Zn 4.900 3.236 -1.880", "O 8.055 3.243 -1.909", "Mg 2.328 8.111 -0.970", "O 0.326 8.084 -0.984", "Zn 2.337 1.620 -0.981", "O 0.284 1.618 -0.972", "Zn 2.351 4.855 -0.990", "O 0.318 4.871 -0.972", "Mg 7.468 8.107 -0.981", "O 5.466 8.082 -0.978", "Mg 7.516 1.627 -0.972", "O 5.513 1.614 -0.975", "Zn 7.493 4.858 -0.988", "O 5.457 4.860 -0.962", "Zn 0.383 8.091 0.990", "O 2.416 8.095 0.978", "Zn 0.351 1.619 0.993", "O 2.389 1.609 0.977", "Mg 0.400 4.840 0.976", "O 2.402 4.863 0.984", "Zn 5.523 8.088 0.996", "O 7.559 8.087 0.974", "Zn 5.531 1.597 0.997", "O 7.567 1.610 0.984", "Mg 5.544 4.844 0.986", "O 7.546 4.873 0.989", "Mg 2.970 9.719 1.885", "O -0.174 9.711 1.919", "Zn 2.982 3.228 1.889", "O -0.186 3.244 1.916", "Mg 2.986 6.483 1.893", "O -0.185 6.459 1.907", "Zn 8.130 9.706 1.898", "O 4.935 9.710 1.910", "Zn 8.126 3.239 1.898", "O 4.964 3.227 1.908", "Mg 8.144 6.488 1.912", "O 4.956 6.458 1.921"]}, "run_times": ["r²SCAN+rVV10 relaxation of the unit cell, with starts or steps proposed by the learned potential PET-MAD, and its Berry phases (4 atoms): 22 s on 8 vCPUs (AMD EPYC).", "r²SCAN+rVV10 relaxations and elastic bands of a clean wall in the DFT code, with starts or steps proposed by the learned potential PET-MAD (36 atoms): 310 s on 8 vCPUs (AMD EPYC).", "r²SCAN+rVV10 single points, with a search for lower electronic states (36 atoms): 49 s on 8 vCPUs (AMD EPYC).", "r²SCAN+rVV10 relaxations of the alloy's two single domains, in the DFT code, with starts or steps proposed by the learned potential PET-MAD (216 atoms): 492 s on 16 vCPUs (Intel Xeon).", "r²SCAN+rVV10 relaxations of the alloy with the wall at one place, in the DFT code, with starts or steps proposed by the learned potential PET-MAD, 5 runs (216 atoms): 203 to 411 s each on 16 vCPUs (AMD EPYC, Intel Xeon).", "r²SCAN+rVV10 elastic bands of one step of the wall, in the DFT code, with starts or steps proposed by the learned potential PET-MAD, 3 runs (216 atoms): 1,263 to 3,323 s each on 16 vCPUs (AMD EPYC).", "r²SCAN+rVV10 elastic band in the DFT code, repeated with more images, with starts or steps proposed by the learned potential PET-MAD (216 atoms): 1,763 s on 16 vCPUs (Intel Xeon).", "r²SCAN+rVV10 single points, with a search for lower electronic states (216 atoms): 843 s on 16 vCPUs (AMD EPYC).", "r²SCAN relaxation of the unit cell, with starts or steps proposed by the learned potential PET-MAD, and its Berry phases (4 atoms): 23 s on 8 vCPUs (AMD EPYC).", "r²SCAN single points, with a search for lower electronic states (216 atoms): 648 s on 16 vCPUs (AMD EPYC).", "PBEsol relaxation of the unit cell, with starts or steps proposed by the learned potential PET-MAD, and its Berry phases (4 atoms): 19 s on 8 vCPUs (AMD EPYC).", "PBEsol single points, with a search for lower electronic states (216 atoms): 447 s on 16 vCPUs (AMD EPYC).", "LDA relaxation of the unit cell, with starts or steps proposed by the learned potential PET-MAD, and its Berry phases (4 atoms): 22 s on 8 vCPUs (AMD EPYC).", "LDA single points, with a search for lower electronic states (216 atoms): 482 s on 16 vCPUs (Intel Xeon).", "HSE06 relaxation of the unit cell, with starts or steps proposed by the learned potential PET-MAD (4 atoms): 25 s on 8 vCPUs (AMD EPYC).", "HSE06 single points, with a search for lower electronic states (216 atoms): 205 s on one H200."]}